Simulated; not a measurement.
{"formula": "CaAgSbTe3", "space_group": "P2_1/m", "property": "point defect", "of": {"defect": "La on Ca's site"}, "method": {"name": "r²SCAN+rVV10 supercell at one k-point, searched from several starting structures in PBEsol, corrected for its size, and set against HSE06's band edges", "program": "VASP 6.6.1, with our DFT code for the band edges and the permittivity, and pydefect 0.10.1 for the correction"}, "notes": ["Charges from +1 to −1 were calculated, in a supercell of 48 atoms whose images lie 11.6 Å apart. There, at one mean-value k-point, away from Γ, VASP relaxed eleven defect structures with PBEsol, and then, with r²SCAN+rVV10, the best at each charge that the defect held. A relaxation stops, often at its first step in the second functional, once it is predicted to gain under 4 meV more in the first or 8 meV in the second, and that gain is counted. One that runs out of steps may have up to 50 meV left. The size correction (after Kumagai and Oba) uses a static permittivity of 28 to 100 by axis.", "The remaining notes are on the crystal's structure and ground state.", "r²SCAN+rVV10 puts Cu's and Ag's filled d levels too high, so such a compound's gap is typically 0.6 to 1.1 eV too narrow, and can close.", "With spin–orbit coupling a gap in r²SCAN+rVV10 is usually too narrow, so it needn't be nearer the real one than the gap without."], "caution": "Some of these results are doubtful; see the notes after them.", "values": {"host_band_gap_eV": 1.22, "stable_charges": [1, -1], "further_charges_may_be_stable": true, "transition_levels": [{"charges": "+1/-1", "above_valence_band_eV": 1.19, "below_conduction_band_eV": 0.03}], "formation_energy_with_fermi_level_at_valence_band_top_eV": {"+1": -0.45, "-1": 1.92}, "formation_energy_with_fermi_level_in_mid_gap_eV": 0.16, "growth_for_these_energies": {"favours_the_defect": "most", "chemical_potentials_from_elements_at_0_K_eV": {"La": -4.52, "Ca": -3.65}, "in_equilibrium_with": ["the phases into which the crystal would decompose, in its place", "solid CaTe from the Materials Project", "solid Sb₂Te₃ from the Materials Project", "solid LaTe₂ from the Materials Project", "solid Sb₈Te₉"]}}, "structure": {"cell": {"a": 8.771, "b": 4.334, "c": 9.632, "beta": 102}, "sites": [["Ag", "2e", 0.0758, 0.25, 0.0797], ["Ca", "2e", 0.1802, 0.25, 0.7575], ["Sb", "2e", 0.6698, 0.25, 0.6532], ["Te", "2e", 0.0972, 0.25, 0.3831], ["Te", "2e", 0.5792, 0.25, 0.3379], ["Te", "2e", 0.7372, 0.25, 0.9901]], "relaxed_in": "r²SCAN+rVV10", "starting_structure": "a calculated one from the Alexandria database"}, "ground_state": {"method": "r²SCAN+rVV10", "program": "our DFT code", "energy_above_hull_meV_per_atom": 73, "magnetic_order": "none"}, "notes_on_the_results": {"notes": ["Aligned by the mean electrostatic potential, HSE06's valence-band top lies 0.26 eV below r²SCAN+rVV10's, and its conduction-band bottom 0.06 eV above r²SCAN+rVV10's, whose gap is 0.90 eV with the supercell's settings. These values leave out spin–orbit coupling, which narrows the ground state's gap by 0.22 eV. Unless it is said below, a deep level stays put while those edges move, so its depth changes by that edge's shift.", "The level (+1/−1) takes more than one electron at once, but there the charge 0 lies 0.03 eV higher by a hydrogen-like estimate, so near that a negative U isn't shown.", "At a charge of +1, it has 7 Te at 3.24 to 3.45 Å and 3 Ag at 3.50 to 3.75 Å, where Ca had 7 Te at 3.22 to 3.53 Å and 3 Ag at 3.41 to 3.70 Å. At a charge of −1, it has 1 Sb at 3.24 Å, 7 Te at 3.26 to 3.43 Å and 3 Ag at 3.58 to 3.74 Å, where Ca had 7 Te at 3.22 to 3.53 Å and 3 Ag at 3.41 to 3.70 Å, and one Sb atom has moved 1.1 Å towards the defect's site.", "These energies put the crystal 73 meV per atom above its competing phases of other formulas, so it is taken as level with them, which narrows the chemical potentials' range or fixes them.", "Where La has a partly filled d or f shell, its levels are less sure, since r²SCAN misplaces such a shell. At a charge of −1 the extra electrons spread widely from each of the search's usual starting structures that settled in PBEsol, whose conduction band lies too low. So four distorted starting structures were relaxed again at a k-point where that band lies 0.11 eV higher. The lowest structure that kept those electrons localised was relaxed in r²SCAN+rVV10 at the usual k-point, and kept them there too.", "With the Fermi level less than 0.45 eV above the valence-band top its energy is below zero, so it would form until it had pushed the Fermi level back. No growth is in equilibrium with so unstable a crystal. Its own atoms' chemical potentials are on average 0.07 eV higher than those that are used, and one element's may be many times that, which would shift the formation energies, but not the levels.", "The level (+1/−1) lies so near the conduction-band bottom that the charge −1 may not be stable. This La has its usual valence at a charge of +1, so at −1 the last electrons may be trapped on the host's atoms beside it. Only the nearest neighbours are listed, so longer bonds may be left out."], "on_the_method": {"known_error": "Twenty donors' levels were 0.15 eV from measured ones on average, but the seven deeper than 0.1 eV were 0.4 off and the worst 1.4; formation energies were 0.5 eV off for Schottky and Frenkel pairs, nearly all in halides, and a like calculation of neutral oxygen vacancies was 0.8 eV off."}}, "run_times": {"this_property": ["Our DFT code, r²SCAN single point, 2 runs (12 atoms): 12 s (30 k-points) and 23 s (120 k-points) on 4 vCPUs (AMD EPYC).", "Our DFT code, r²SCAN single point with band energies (12 atoms, 72 k-points, bands at 92 k-points): 21 s on 16 vCPUs (AMD EPYC).", "Our DFT code, r²SCAN single point with band energies, 3 runs (12 atoms): from 26 s (72 k-points, bands at 21 k-points) to 33 s (70 k-points, bands at 4 k-points) on 4 vCPUs, summing to 88 s.", "Our DFT code, HSE06 single point with band energies (12 atoms, 48 k-points, bands at 4 k-points): 3.1 min on 16 vCPUs (AMD EPYC).", "Our DFT code, HSE06 single point (12 atoms, 48 k-points): 1.9 min on 16 vCPUs (AMD EPYC).", "Our DFT code, r²SCAN DFPT Γ-point phonons, permittivity and Born charges with their ground state (12 atoms, 72 k-points, 216-point k-mesh for the density and further k-points of its own for the field's response): 8.4 min on 16 vCPUs (Intel Xeon).", "pydefect, finite-size charge corrections, 11 runs: 2 to 3 s each on 4 vCPUs (Intel Xeon), summing to 24 s.", "Its runs, timed or not, include those on the perfect crystal, and any on an element, but not those behind its hull of competing phases."]}}